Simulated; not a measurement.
{"series": "Adatoms on Ru(0001) with In in a quarter of its top layer", "what_changes": "the adatom", "about": "These values are gathered from the members' own records, and the series may have further members that aren't given here. A pair of members is compared in the methods that have both. The methods disagree on it if two put it in opposite orders, each by more than any stated margin, and it's otherwise too close to tell if one is within that margin. Signs are counted likewise. A percentage is null where the mean size is within the margin. Agreement between methods doesn't show that they're right.", "quantities": [{"quantity": "barrier for hopping, in the easiest direction, in eV", "methods_and_checks": ["Plane-wave PAW in the DFT code. Sites and paths were searched on a learned potential that was corrected to each member's first method, and were converged in every semilocal one, while any hybrid's values are single points. A barrier for hopping is the highest saddle on the lowest route that was found from the adatom's lowest site to a copy of it, less that site's energy. On flat faces, mostly of metals, r²SCAN+rVV10's barriers have a median error of 26% against 87 measurements, which misses our mark of 20%. No strained, capped, alloyed or partly covered metal was among them."], "members": [{"member": "Co", "note": "Its own record lists a doubt.", "PBEsol": 1.135, "r²SCAN+rVV10": 0.749, "RPBE": 0.959}, {"member": "Cu", "note": "Its own record lists a doubt.", "PBEsol": 0.634, "r²SCAN+rVV10": 0.604, "RPBE": 0.536}, {"member": "Mo", "note": "Its own record lists a doubt.", "PBEsol": 2.124, "r²SCAN+rVV10": 1.944, "RPBE": 1.968}, {"member": "Ru", "note": "Its own record lists a doubt.", "PBEsol": 1.445, "r²SCAN+rVV10": 1.223, "RPBE": 1.291}, {"member": "W", "note": "Its own record lists a doubt.", "PBEsol": 2.343, "r²SCAN+rVV10": 2.409, "RPBE": 2.149}], "agreement": {"margin": 0.02, "all methods": {"on_each_member's_sign": {"agree": 5, "disagree": 0}, "on_each_pair's_order": {"agree": 10, "disagree": 0}}, "r²SCAN+rVV10 against PBEsol": {"on_each_member's_sign": {"agree": 5, "disagree": 0}, "on_each_pair's_order": {"agree": 10, "disagree": 0}, "mean_difference": -0.15, "mean_absolute_difference_as_percent_of_the_mean_size": 11.5, "mean_absolute_difference_in_changes_between_members_as_percent_of_their_mean_size": 24.9}, "RPBE against PBEsol": {"on_each_member's_sign": {"agree": 5, "disagree": 0}, "on_each_pair's_order": {"agree": 10, "disagree": 0}, "mean_difference": -0.156, "mean_absolute_difference_as_percent_of_the_mean_size": 10.1, "mean_absolute_difference_in_changes_between_members_as_percent_of_their_mean_size": 4.9}}}, {"quantity": "barrier for exchange with a surface atom, in eV", "methods_and_checks": ["Plane-wave PAW in the DFT code. Sites and paths were searched on a learned potential that was corrected to each member's first method, and were converged in every semilocal one, while any hybrid's values are single points. In an exchange the adatom takes a surface atom's place, and that atom becomes the adatom. On flat faces, mostly of metals, r²SCAN+rVV10's barriers have a median error of 26% against 87 measurements, which misses our mark of 20%. No strained, capped, alloyed or partly covered metal was among them."], "members": [{"member": "Co", "note": "Its own record lists a doubt.", "PBEsol": 1.704, "r²SCAN+rVV10": 1.701, "RPBE": 1.46}, {"member": "Mo", "note": "Its own record lists a doubt.", "PBEsol": 2.352, "r²SCAN+rVV10": 2.276, "RPBE": 2.06}, {"member": "W", "note": "Its own record lists a doubt.", "PBEsol": 2.517, "r²SCAN+rVV10": 2.432, "RPBE": 2.201}], "agreement": {"margin": 0.02, "all methods": {"on_each_member's_sign": {"agree": 3, "disagree": 0}, "on_each_pair's_order": {"agree": 3, "disagree": 0}}, "r²SCAN+rVV10 against PBEsol": {"on_each_member's_sign": {"agree": 3, "disagree": 0}, "on_each_pair's_order": {"agree": 3, "disagree": 0}, "mean_difference": -0.0547, "mean_absolute_difference_as_percent_of_the_mean_size": 2.5, "mean_absolute_difference_in_changes_between_members_as_percent_of_their_mean_size": 10.1}, "RPBE against PBEsol": {"on_each_member's_sign": {"agree": 3, "disagree": 0}, "on_each_pair's_order": {"agree": 3, "disagree": 0}, "mean_difference": -0.284, "mean_absolute_difference_as_percent_of_the_mean_size": 13.0, "mean_absolute_difference_in_changes_between_members_as_percent_of_their_mean_size": 8.9}}}, {"quantity": "adsorption energy, in eV", "methods_and_checks": ["Plane-wave PAW in the DFT code. Sites and paths were searched on a learned potential that was corrected to each member's first method, and were converged in every semilocal one, while any hybrid's values are single points. An adsorption energy is from the clean slab and the free atom, and is negative where the atom binds. Against 26 measured adsorption energies of metal atoms, nearly all on metals, r²SCAN+rVV10's median error is 26% (0.53 eV; always guessing the measured median gives 15%), and it binds too strongly in 21. That misses our mark of 10%."], "members": [{"member": "Co", "note": "Its own record lists a doubt.", "PBEsol": -4.735, "r²SCAN+rVV10": -3.837, "RPBE": -3.444}, {"member": "Cu", "note": "Its own record lists a doubt.", "PBEsol": -3.538, "r²SCAN+rVV10": -3.527, "RPBE": -2.694}, {"member": "Mo", "note": "Its own record lists a doubt.", "PBEsol": -6.024, "r²SCAN+rVV10": -4.801, "RPBE": -4.686}, {"member": "Ru", "note": "Its own record lists a doubt.", "PBEsol": -6.195, "r²SCAN+rVV10": -5.018, "RPBE": -4.724}, {"member": "W", "note": "Its own record lists a doubt.", "PBEsol": -7.518, "r²SCAN+rVV10": -6.548, "RPBE": -6.138}], "agreement": {"margin": 0.02, "all methods": {"on_each_member's_sign": {"agree": 5, "disagree": 0}, "on_each_pair's_order": {"agree": 10, "disagree": 0}}, "r²SCAN+rVV10 against PBEsol": {"on_each_member's_sign": {"agree": 5, "disagree": 0}, "on_each_pair's_order": {"agree": 10, "disagree": 0}, "mean_difference": 0.856, "mean_absolute_difference_as_percent_of_the_mean_size": 15.3, "mean_absolute_difference_in_changes_between_members_as_percent_of_their_mean_size": 28.7}, "RPBE against PBEsol": {"on_each_member's_sign": {"agree": 5, "disagree": 0}, "on_each_pair's_order": {"agree": 10, "disagree": 0}, "mean_difference": 1.26, "mean_absolute_difference_as_percent_of_the_mean_size": 22.6, "mean_absolute_difference_in_changes_between_members_as_percent_of_their_mean_size": 14.3}}}]}